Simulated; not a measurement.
{"formula": "CsN3O4", "space_group": "Pca2_1", "property": "spin–orbit splittings at the band edges", "method": {"name": "r²SCAN with spin–orbit coupling", "program": "dft", "known_error": "In our tests on 11 semiconductors with no atom heavier than tellurium, r²SCAN's split-off energies were typically 5% under the measured ones (in Carrier and Wei, arXiv:cond-mat/0403409), while its gaps are usually too narrow, and its spin splittings have had only one test against measurement (Sakano et al., arXiv:1205.3005)."}, "notes": ["The bands, and so the gap, were made self-consistent with spin–orbit coupling, with no atom moved.", "Coordinates of k are in the reciprocal axes of the conventional cell.", "The remaining notes are on the crystal's structure and ground state.", "The gap in r²SCAN is typically 20 to 30% too narrow, by our tests."], "structure": {"cell": {"a": 14.88, "b": 7.783, "c": 9.088}, "sites": [["Cs", "4a", 0.0396, 0.0737, 0], ["Cs", "4a", 0.1555, 0.4274, 0.4021], ["N", "4a", 0.0616, 0.6581, 0.9045], ["N", "4a", 0.089, 0.5894, 0.774], ["N", "4a", 0.1089, 0.604, 0.0256], ["N", "4a", 0.1993, 0.0715, 0.6844], ["N", "4a", 0.199, 0.9392, 0.3413], ["N", "4a", 0.2138, 0.9566, 0.7959], ["O", "4a", 0.0327, 0.609, 0.6741], ["O", "4a", 0.1022, 0.7022, 0.1317], ["O", "4a", 0.1184, 0.1093, 0.671], ["O", "4a", 0.1377, 0.0394, 0.309], ["O", "4a", 0.1475, 0.4643, 0.0322], ["O", "4a", 0.1631, 0.525, 0.7527], ["O", "4a", 0.1883, 0.8188, 0.4278], ["O", "4a", 0.2428, 0.1269, 0.1005]], "relaxed_in": "r²SCAN", "starting_structure": "a measured one from the Crystallography Open Database"}, "values": {"r²SCAN_gap_without_the_coupling_eV": 3.39, "r²SCAN_gap_with_the_coupling_eV": 3.39, "valence_top_at": "Γ", "conduction_bottom_at": "near k = (0, 0.33, 0)", "valence_spin_splitting_meV": 0, "valence_spin_splitting_coefficient_α_eV_Å": "under 0.05", "conduction_spin_splitting_meV": 0}, "ground_state": {"method": "r²SCAN", "program": "dft", "energy_above_hull_meV_per_atom": 248, "magnetic_order": "none"}, "notes_on_the_results": {"notes": ["Without the coupling, neither edge is a threefold level that lies clear of the other bands, so no split-off energy is given.", "Spins at the valence edge: the band's two branches lie within 1 meV of each other. Near Γ they have no splitting that is linear in k, or one with a coefficient under 0.05 eV Å. The fit gives about 0.006, which is too small to be resolved here.", "Spins at the conduction edge: the band's two branches lie within 1 meV of each other. The edge lies 0.135 Å⁻¹ from the zone-boundary point k = (0, 0.5, 0), where time reversal makes them meet, and 3.2 meV lower than the band there. That is more than the splitting, so the edge has been moved by something else, and no linear coefficient describes it."]}, "run_times": {"this_property": ["r²SCAN+SOC single point with band energies (64 atoms, 12 k-points, with a search for the band edges over many further k-points): 7.2 min on 16 vCPUs (AMD EPYC)."]}}